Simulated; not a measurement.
{"material": "amorphous Sr₀.₉Hf₀.₁O₁.₁ on Ge", "family": "amorphous insulators on silicon, germanium and other cubic channels", "design": {"channel": "Ge", "host": "Sr", "guest": "Hf", "share": 0.1, "nitrogen": 0}, "what": "one periodic stack of amorphous Sr₀.₉Hf₀.₁O₁.₁ and Ge(001), with two interfaces", "formula": "Hf6Sr53Ge88O81", "method": "A stack is periodic, with two abrupt interfaces on Ge(001), and has no native oxide, interlayer, hydrogen or fixed charge. The insulator has just enough extra anions to take the electrons of the faces' cut bonds. The insulator was melted and quenched between the faces by the learned potential PET-MAD, with every mass set to 25 u, under restraints that keep the channel whole, its back bonds free of anions, the anions apart and the film unpolarised. Then r²SCAN relaxed it for up to about eight steps at one k-point, with the channel's inner planes held, and lined up the two sides by the potentials at their atoms. The insulator's edges are medians over 6 cells of the glass alone, which PET-MAD quenched and r²SCAN relaxed. They are from PBE0 with 1/ε∞ of exact exchange, in one snapshot of PET-MAD's zero-point and 300 K vibrations. The channel's edges are HSE06's at r²SCAN's lattice, with the valence edge raised as spin–orbit coupling raises r²SCAN's. The code is our DFT code, but for the channel's lattice and spin–orbit shift and the glass's ε∞, which are VASP's.", "check_against_measurements": {"summary": "This method failed its check, against internal photoemission from one group on 12 channels and photoemission from seven groups on silicon. Between channels, a change in the insulator's conduction edge over the channel's valence edge was 0.68 eV off (root mean square), where 0.5 was allowed and predicting no change gives 0.70. A change of insulator was 0.69 eV off for electrons, against 0.64, and 0.87 for holes, against 0.92. Without silica, both were about twice as far off as predicting no change. Against internal photoemission, the conduction edges of insulators other than silica lay 0.5 eV too low on silicon, on average, and 0.5 eV too high on germanium. Barriers for holes were 0.7 eV too high on average, and Al₂O₃'s and HfO₂'s on silicon 0.9 to 2.3 eV too high. Nine of the alloy channels weren't compared, SiGe among them. The channel's gap, which the barrier for electrons subtracts, is unchecked, as are the density, the permittivity and the bonds.", "properties": {}}, "caveats": ["The potential feels no long-range field, and it sets where the ions near the interface end up, and so the interface's dipole. Melting eight pairs again in r²SCAN moved their mean barriers by up to 0.7 eV, and the standard errors leave that out.", "A stack has a gap if r²SCAN gives it over 0.3 eV at its one k-point. The others are averaged in, and the mean is unsound if they are the majority.", "By our own rule, a cell is partly crystallised if its cations' strongest Bragg peak is over half a perfect crystal's. Glassy ones have 0.15 to 0.4 of it, and some lie between.", "The hybrid's gaps of these glasses can miss those of real films by about 2 eV either way. Silica's is 9.9 eV against a measured 8.9 (Afanas'ev and Stesmans, 2000)."], "this_stack": {"electron_barrier_ev": 1.676, "hole_barrier_ev": 2.054, "r2scan_gap_at_one_k_point_ev": 0.939}, "mean_of_all_stacks": {"electron_barrier_ev": 1.905, "hole_barrier_ev": 1.825, "percent_with_a_gap": 90.0}, "partly_crystallised": false, "strongest_bragg_peak_of_the_cations": 0.244, "mean_atom_of_the_channel_faces": {"bonds_to_insulator_anions": 2.0, "bonds_to_insulator_cations": 0.0, "bonds_along_the_face": 0.0, "share_with_under_four_bonds": 0.0}, "largest_force_left_ev_angstrom": 0.092, "quench_ps": 13.8, "structure_from_learned_potential": {"lattice_angstrom": [[11.361, 0.0, 0.0], [0.0, 11.361, 0.0], [0.0, 0.0, 37.835]], "sites_fractional": [["Ge", 0.0197, 0.0125, 0.3741], ["Ge", 0.2386, 0.2378, 0.3734], ["Ge", 0.0084, 0.5231, 0.379], ["Ge", 0.2435, 0.7324, 0.3767], ["Ge", 0.5151, 0.029, 0.3731], ["Ge", 0.7384, 0.2446, 0.3734], ["Ge", 0.5217, 0.5156, 0.3733], ["Ge", 0.743, 0.7386, 0.3757], ["Ge", 0.1201, 0.381, 0.3405], ["Ge", 0.3761, 0.1312, 0.335], ["Ge", 0.1328, 0.8732, 0.3385], ["Ge", 0.3759, 0.623, 0.3379], ["Ge", 0.63, 0.3791, 0.3353], ["Ge", 0.8771, 0.1253, 0.3387], ["Ge", 0.6268, 0.8787, 0.3393], ["Ge", 0.8788, 0.6284, 0.3377], ["Ge", 0.0002, 0.253, 0.3016], ["Ge", 0.2524, 0.9997, 0.3002], ["Ge", 0.0034, 0.7537, 0.3007], ["Ge", 0.2488, 0.4988, 0.3013], ["Ge", 0.5021, 0.2553, 0.2992], ["Ge", 0.7519, 0.0009, 0.3011], ["Ge", 0.5006, 0.7524, 0.3014], ["Ge", 0.755, 0.5039, 0.2997], ["Ge", 0.125, 0.125, 0.2627], ["Ge", 0.375, 0.375, 0.2627], ["Ge", 0.125, 0.625, 0.2627], ["Ge", 0.375, 0.875, 0.2627], ["Ge", 0.625, 0.125, 0.2627], ["Ge", 0.875, 0.375, 0.2627], ["Ge", 0.625, 0.625, 0.2627], ["Ge", 0.875, 0.875, 0.2627], ["Ge", 0.0, 0.0, 0.2252], ["Ge", 0.25, 0.25, 0.2252], ["Ge", 0.0, 0.5, 0.2252], ["Ge", 0.25, 0.75, 0.2252], ["Ge", 0.5, 0.0, 0.2252], ["Ge", 0.75, 0.25, 0.2252], ["Ge", 0.5, 0.5, 0.2252], ["Ge", 0.75, 0.75, 0.2252], ["Ge", 0.125, 0.375, 0.1877], ["Ge", 0.375, 0.125, 0.1877], ["Ge", 0.125, 0.875, 0.1877], ["Ge", 0.375, 0.625, 0.1877], ["Ge", 0.625, 0.375, 0.1877], ["Ge", 0.875, 0.125, 0.1877], ["Ge", 0.625, 0.875, 0.1877], ["Ge", 0.875, 0.625, 0.1877], ["Ge", 0.0, 0.25, 0.1501], ["Ge", 0.25, 0.0, 0.1501], ["Ge", 0.0, 0.75, 0.1501], ["Ge", 0.25, 0.5, 0.1501], ["Ge", 0.5, 0.25, 0.1501], ["Ge", 0.75, 0.0, 0.1501], ["Ge", 0.5, 0.75, 0.1501], ["Ge", 0.75, 0.5, 0.1501], ["Ge", 0.125, 0.125, 0.1126], ["Ge", 0.375, 0.375, 0.1126], ["Ge", 0.125, 0.625, 0.1126], ["Ge", 0.375, 0.875, 0.1126], ["Ge", 0.625, 0.125, 0.1126], ["Ge", 0.875, 0.375, 0.1126], ["Ge", 0.625, 0.625, 0.1126], ["Ge", 0.875, 0.875, 0.1126], ["Ge", 0.9988, 0.9989, 0.0737], ["Ge", 0.2529, 0.2501, 0.0745], ["Ge", 0.003, 0.4957, 0.0723], ["Ge", 0.2587, 0.744, 0.0757], ["Ge", 0.5089, 0.9899, 0.0739], ["Ge", 0.7514, 0.2506, 0.0728], ["Ge", 0.5044, 0.494, 0.0728], ["Ge", 0.7534, 0.7501, 0.0733], ["Ge", 0.1332, 0.3707, 0.0337], ["Ge", 0.3816, 0.1194, 0.0402], ["Ge", 0.1323, 0.868, 0.0404], ["Ge", 0.3844, 0.6256, 0.0358], ["Ge", 0.6284, 0.3702, 0.032], ["Ge", 0.8749, 0.125, 0.0342], ["Ge", 0.6379, 0.872, 0.032], ["Ge", 0.8777, 0.6264, 0.0349], ["Ge", 0.0275, 0.2214, 0.9972], ["Ge", 0.2475, 0.004, 0.0042], ["Ge", 0.0282, 0.7355, 0.0005], ["Ge", 0.2484, 0.5148, 0.9973], ["Ge", 0.5129, 0.2125, 0.9978], ["Ge", 0.7438, 0.0183, 0.9918], ["Ge", 0.5263, 0.7285, 0.9945], ["Ge", 0.7408, 0.5208, 0.9954], ["Sr", 0.1384, 0.4328, 0.7625], ["O", 0.2366, 0.458, 0.8161], ["O", 0.1302, 0.1, 0.989], ["O", 0.5764, 0.6504, 0.4765], ["Sr", 0.7089, 0.924, 0.5884], ["Sr", 0.156, 0.6747, 0.618], ["O", 0.9289, 0.9853, 0.5767], ["O", 0.4817, 0.221, 0.7958], ["Sr", 0.487, 0.1823, 0.6012], ["O", 0.9981, 0.8203, 0.8073], ["Hf", 0.6405, 0.7957, 0.7516], ["O", 0.7864, 0.7053, 0.8655], ["Sr", 0.5996, 0.6942, 0.8986], ["O", 0.9791, 0.5368, 0.7857], ["O", 0.4441, 0.4194, 0.7244], ["O", 0.7902, 0.4752, 0.9544], ["Sr", 0.8217, 0.9519, 0.4626], ["O", 0.33, 0.9797, 0.809], ["O", 0.0741, 0.8749, 0.6416], ["O", 0.5711, 0.0483, 0.5538], ["Sr", 0.5165, 0.797, 0.4314], ["Sr", 0.5748, 0.4026, 0.9336], ["Hf", 0.9765, 0.0062, 0.6269], ["Sr", 0.3366, 0.1671, 0.8441], ["Sr", 0.3924, 0.0802, 0.7552], ["O", 0.5327, 0.1766, 0.7049], ["Sr", 0.9641, 0.7092, 0.7548], ["O", 0.5237, 0.1187, 0.8737], ["O", 0.9311, 0.6627, 0.6026], ["O", 0.5101, 0.8595, 0.8781], ["O", 0.4279, 0.9731, 0.6328], ["O", 0.9808, 0.5041, 0.8703], ["O", 0.7255, 0.3555, 0.8052], ["O", 0.5049, 0.5079, 0.8754], ["O", 0.075, 0.1378, 0.6417], ["Sr", 0.5458, 0.4518, 0.5139], ["O", 0.2967, 0.9674, 0.9617], ["O", 0.2065, 0.035, 0.8881], ["Sr", 0.8204, 0.5306, 0.8257], ["O", 0.1273, 0.1277, 0.3841], ["Sr", 0.186, 0.0794, 0.4453], ["O", 0.7621, 0.3126, 0.4136], ["O", 0.943, 0.8933, 0.8774], ["O", 0.7437, 0.807, 0.7105], ["O", 0.5212, 0.188, 0.4923], ["O", 0.742, 0.7707, 0.5407], ["Sr", 0.257, 0.7543, 0.9483], ["O", 0.4786, 0.7797, 0.9533], ["O", 0.844, 0.1289, 0.4942], ["Sr", 0.85, 0.7614, 0.6553], ["Sr", 0.2837, 0.8135, 0.7659], ["Sr", 0.4221, 0.5385, 0.8105], ["O", 0.2213, 0.97, 0.7269], ["O", 0.6717, 0.7458, 0.6234], ["O", 0.4561, 0.0039, 0.4147], ["O", 0.2478, 0.3086, 0.8836], ["O", 0.9477, 0.5126, 0.4214], ["Sr", 0.507, 0.2446, 0.4327], ["O", 0.5289, 0.6211, 0.5523], ["Sr", 0.8553, 0.1839, 0.8015], ["Sr", 0.0218, 0.7289, 0.4431], ["O", 0.0205, 0.8894, 0.4915], ["Sr", 0.2567, 0.5751, 0.5348], ["O", 0.0747, 0.2023, 0.7919], ["O", 0.3029, 0.7623, 0.4182], ["O", 0.106, 0.2163, 0.4852], ["Sr", 0.9134, 0.3034, 0.4633], ["O", 0.6207, 0.6366, 0.3871], ["Sr", 0.7359, 0.6007, 0.5832], ["Sr", 0.1194, 0.6348, 0.8301], ["Hf", 0.8465, 0.8377, 0.8355], ["O", 0.323, 0.0293, 0.4938], ["Hf", 0.4067, 0.2877, 0.6932], ["O", 0.1881, 0.7767, 0.5605], ["O", 0.1846, 0.6978, 0.8924], ["O", 0.8188, 0.979, 0.6471], ["Sr", 0.615, 0.3038, 0.7554], ["Sr", 0.2934, 0.5041, 0.8918], ["O", 0.2905, 0.1574, 0.5755], ["Sr", 0.8977, 0.3571, 0.9118], ["Sr", 0.6977, 0.2289, 0.5286], ["O", 0.2565, 0.2196, 0.707], ["O", 0.3139, 0.5061, 0.9558], ["O", 0.6214, 0.6119, 0.9772], ["O", 0.2337, 0.4861, 0.5906], ["Sr", 0.7616, 0.0924, 0.8901], ["O", 0.1321, 0.6213, 0.9864], ["O", 0.4899, 0.7213, 0.7363], ["Sr", 0.1981, 0.2934, 0.6154], ["Sr", 0.2329, 0.8294, 0.4992], ["Sr", 0.3481, 0.5983, 0.7069], ["O", 0.1692, 0.6367, 0.7376], ["O", 0.6255, 0.1379, 0.3859], ["Sr", 0.4857, 0.9999, 0.9266], ["Hf", 0.5816, 0.7474, 0.5193], ["Sr", 0.2437, 0.0117, 0.668], ["O", 0.3186, 0.7034, 0.8175], ["O", 0.7071, 0.2963, 0.8997], ["Sr", 0.4386, 0.5077, 0.6072], ["O", 0.6074, 0.9087, 0.4809], ["O", 0.292, 0.268, 0.4159], ["Sr", 0.2747, 0.501, 0.4436], ["Sr", 0.9677, 0.687, 0.9057], ["O", 0.7446, 0.4022, 0.4912], ["O", 0.5881, 0.9567, 0.7566], ["Sr", 0.5839, 0.3108, 0.8501], ["O", 0.1286, 0.6266, 0.3906], ["Sr", 0.0689, 0.1237, 0.7342], ["O", 0.0229, 0.8045, 0.9591], ["O", 0.8497, 0.1455, 0.7382], ["Sr", 0.5536, 0.9817, 0.8265], ["O", 0.7514, 0.7422, 0.7898], ["O", 0.438, 0.8493, 0.5273], ["O", 0.9419, 0.1789, 0.8667], ["O", 0.3464, 0.4324, 0.4969], ["O", 0.9955, 0.9592, 0.4166], ["Sr", 0.0705, 0.025, 0.8398], ["Sr", 0.0151, 0.0777, 0.5239], ["O", 0.4425, 0.2462, 0.958], ["Sr", 0.972, 0.7856, 0.551], ["O", 0.6121, 0.1011, 0.9795], ["Sr", 0.0849, 0.3325, 0.8453], ["Sr", 0.7177, 0.042, 0.7058], ["O", 0.8034, 0.9953, 0.9501], ["Sr", 0.2952, 0.2398, 0.5159], ["Sr", 0.2408, 0.1968, 0.9336], ["O", 0.4902, 0.4596, 0.4153], ["O", 0.163, 0.6391, 0.4802], ["Sr", 0.3287, 0.9372, 0.5785], ["Sr", 0.0205, 0.9987, 0.93], ["Sr", 0.5127, 0.8017, 0.6601], ["Hf", 0.4975, 0.0172, 0.5063], ["O", 0.3632, 0.6621, 0.6473], ["O", 0.3938, 0.3254, 0.6423], ["O", 0.0153, 0.2419, 0.9518], ["O", 0.5795, 0.3555, 0.5724], ["O", 0.7855, 0.767, 0.4195], ["Sr", 0.3089, 0.8507, 0.8616], ["O", 0.7687, 0.9925, 0.8294], ["Sr", 0.7218, 0.5274, 0.4412]]}, "structure_after_r2scan": {"lattice_angstrom": [[11.361, 0.0, 0.0], [0.0, 11.361, 0.0], [0.0, 0.0, 37.835]], "sites_fractional": [["Ge", 0.0162, 0.0126, 0.3754], ["Ge", 0.234, 0.2367, 0.3741], ["Ge", 0.0033, 0.521, 0.3787], ["Ge", 0.2382, 0.7271, 0.3777], ["Ge", 0.508, 0.0251, 0.3736], ["Ge", 0.7304, 0.2407, 0.3746], ["Ge", 0.5158, 0.5145, 0.3741], ["Ge", 0.7367, 0.7359, 0.376], ["Ge", 0.1179, 0.3794, 0.3408], ["Ge", 0.3723, 0.1304, 0.3356], ["Ge", 0.1295, 0.873, 0.3399], ["Ge", 0.3714, 0.6216, 0.338], ["Ge", 0.6265, 0.3779, 0.3362], ["Ge", 0.8735, 0.1246, 0.3399], ["Ge", 0.6229, 0.8772, 0.3397], ["Ge", 0.8751, 0.628, 0.3378], ["Ge", 0.9981, 0.2504, 0.3016], ["Ge", 0.25, 0.9978, 0.3002], ["Ge", 0.0023, 0.7529, 0.3007], ["Ge", 0.2464, 0.497, 0.3008], ["Ge", 0.5001, 0.2534, 0.2992], ["Ge", 0.7498, 0.0, 0.3012], ["Ge", 0.499, 0.7501, 0.3012], ["Ge", 0.7524, 0.5018, 0.2997], ["Ge", 0.125, 0.125, 0.2627], ["Ge", 0.375, 0.375, 0.2627], ["Ge", 0.125, 0.625, 0.2627], ["Ge", 0.375, 0.875, 0.2627], ["Ge", 0.625, 0.125, 0.2627], ["Ge", 0.875, 0.375, 0.2627], ["Ge", 0.625, 0.625, 0.2627], ["Ge", 0.875, 0.875, 0.2627], ["Ge", 0.0, 0.0, 0.2252], ["Ge", 0.25, 0.25, 0.2252], ["Ge", 0.0, 0.5, 0.2252], ["Ge", 0.25, 0.75, 0.2252], ["Ge", 0.5, 0.0, 0.2252], ["Ge", 0.75, 0.25, 0.2252], ["Ge", 0.5, 0.5, 0.2252], ["Ge", 0.75, 0.75, 0.2252], ["Ge", 0.125, 0.375, 0.1877], ["Ge", 0.375, 0.125, 0.1877], ["Ge", 0.125, 0.875, 0.1877], ["Ge", 0.375, 0.625, 0.1877], ["Ge", 0.625, 0.375, 0.1877], ["Ge", 0.875, 0.125, 0.1877], ["Ge", 0.625, 0.875, 0.1877], ["Ge", 0.875, 0.625, 0.1877], ["Ge", 0.0, 0.25, 0.1501], ["Ge", 0.25, 0.0, 0.1501], ["Ge", 0.0, 0.75, 0.1501], ["Ge", 0.25, 0.5, 0.1501], ["Ge", 0.5, 0.25, 0.1501], ["Ge", 0.75, 0.0, 0.1501], ["Ge", 0.5, 0.75, 0.1501], ["Ge", 0.75, 0.5, 0.1501], ["Ge", 0.125, 0.125, 0.1126], ["Ge", 0.375, 0.375, 0.1126], ["Ge", 0.125, 0.625, 0.1126], ["Ge", 0.375, 0.875, 0.1126], ["Ge", 0.625, 0.125, 0.1126], ["Ge", 0.875, 0.375, 0.1126], ["Ge", 0.625, 0.625, 0.1126], ["Ge", 0.875, 0.875, 0.1126], ["Ge", 0.9968, 0.0008, 0.0749], ["Ge", 0.2498, 0.2521, 0.0754], ["Ge", 0.0014, 0.4975, 0.0732], ["Ge", 0.2553, 0.7463, 0.0764], ["Ge", 0.5065, 0.992, 0.0748], ["Ge", 0.7495, 0.2513, 0.074], ["Ge", 0.5023, 0.4962, 0.074], ["Ge", 0.751, 0.7516, 0.0743], ["Ge", 0.1293, 0.3721, 0.0344], ["Ge", 0.376, 0.1202, 0.0419], ["Ge", 0.1276, 0.8706, 0.0415], ["Ge", 0.3797, 0.6261, 0.0374], ["Ge", 0.6247, 0.3713, 0.0342], ["Ge", 0.8705, 0.1242, 0.0358], ["Ge", 0.6327, 0.8731, 0.0333], ["Ge", 0.8742, 0.6271, 0.0365], ["Ge", 0.0209, 0.2219, 0.9996], ["Ge", 0.2415, 0.0067, 0.0058], ["Ge", 0.0212, 0.7393, 0.0024], ["Ge", 0.2431, 0.5188, 0.999], ["Ge", 0.5049, 0.2191, 0.0009], ["Ge", 0.7347, 0.0218, 0.994], ["Ge", 0.5203, 0.729, 0.997], ["Ge", 0.7357, 0.5201, 0.9984], ["Sr", 0.1349, 0.4281, 0.764], ["O", 0.2312, 0.4622, 0.8184], ["O", 0.1248, 0.1029, 0.9913], ["O", 0.5682, 0.6483, 0.4771], ["Sr", 0.6936, 0.9325, 0.5869], ["Sr", 0.1348, 0.6726, 0.6194], ["O", 0.9154, 0.9939, 0.5803], ["O", 0.4742, 0.2121, 0.8004], ["Sr", 0.4534, 0.1774, 0.6023], ["O", 0.9864, 0.8249, 0.8093], ["Hf", 0.612, 0.7893, 0.7542], ["O", 0.7706, 0.7149, 0.8647], ["Sr", 0.5866, 0.702, 0.8981], ["O", 0.9725, 0.5386, 0.7867], ["O", 0.444, 0.4218, 0.7225], ["O", 0.7831, 0.4757, 0.9574], ["Sr", 0.8108, 0.9517, 0.4653], ["O", 0.2904, 0.9966, 0.8142], ["O", 0.0412, 0.8735, 0.646], ["O", 0.5408, 0.047, 0.5538], ["Sr", 0.5135, 0.7933, 0.4309], ["Sr", 0.5659, 0.4101, 0.9355], ["Hf", 0.9523, 0.0108, 0.6313], ["Sr", 0.3235, 0.1764, 0.8504], ["Sr", 0.3437, 0.1042, 0.7608], ["O", 0.4879, 0.1684, 0.7087], ["Sr", 0.9684, 0.7117, 0.7563], ["O", 0.509, 0.129, 0.8783], ["O", 0.9143, 0.6653, 0.6047], ["O", 0.4929, 0.8695, 0.8802], ["O", 0.3989, 0.9712, 0.6318], ["O", 0.9652, 0.5119, 0.8711], ["O", 0.709, 0.3651, 0.8063], ["O", 0.4957, 0.5136, 0.8783], ["O", 0.0537, 0.1347, 0.6507], ["Sr", 0.5213, 0.4589, 0.5145], ["O", 0.294, 0.9674, 0.9644], ["O", 0.1882, 0.0459, 0.8919], ["Sr", 0.8083, 0.5395, 0.8249], ["O", 0.1211, 0.1297, 0.3853], ["Sr", 0.1765, 0.0857, 0.4468], ["O", 0.7459, 0.3037, 0.4162], ["O", 0.9259, 0.9035, 0.8777], ["O", 0.6745, 0.8057, 0.7058], ["O", 0.499, 0.184, 0.4914], ["O", 0.7308, 0.7793, 0.541], ["Sr", 0.2492, 0.7545, 0.9502], ["O", 0.4733, 0.7794, 0.956], ["O", 0.8305, 0.1284, 0.498], ["Sr", 0.8242, 0.7663, 0.6569], ["Sr", 0.2777, 0.8258, 0.7699], ["Sr", 0.4129, 0.5611, 0.809], ["O", 0.1923, 0.9825, 0.7296], ["O", 0.6589, 0.7573, 0.6208], ["O", 0.4493, 0.9988, 0.4153], ["O", 0.2255, 0.3186, 0.8872], ["O", 0.9372, 0.5044, 0.4201], ["Sr", 0.503, 0.2435, 0.4316], ["O", 0.5294, 0.624, 0.5536], ["Sr", 0.8373, 0.1927, 0.8031], ["Sr", 0.0024, 0.7308, 0.4413], ["O", 0.0037, 0.8876, 0.494], ["Sr", 0.1803, 0.5479, 0.5343], ["O", 0.0537, 0.2112, 0.7908], ["O", 0.3016, 0.7494, 0.4193], ["O", 0.0929, 0.2203, 0.4872], ["Sr", 0.8978, 0.2995, 0.4651], ["O", 0.6152, 0.6345, 0.388], ["Sr", 0.7224, 0.6072, 0.583], ["Sr", 0.1086, 0.6383, 0.8309], ["Hf", 0.8315, 0.8471, 0.8352], ["O", 0.3006, 0.0245, 0.4971], ["Hf", 0.3785, 0.2931, 0.6956], ["O", 0.1678, 0.7651, 0.5606], ["O", 0.1696, 0.7043, 0.8954], ["O", 0.7935, 0.9852, 0.65], ["Sr", 0.6026, 0.2974, 0.7568], ["Sr", 0.2828, 0.5124, 0.891], ["O", 0.2546, 0.1533, 0.5765], ["Sr", 0.8889, 0.3607, 0.9128], ["Sr", 0.6716, 0.2281, 0.5286], ["O", 0.2256, 0.2614, 0.7176], ["O", 0.3043, 0.5136, 0.9571], ["O", 0.6144, 0.6105, 0.9821], ["O", 0.2008, 0.4815, 0.5938], ["Sr", 0.7495, 0.0995, 0.8905], ["O", 0.1275, 0.6268, 0.9904], ["O", 0.4704, 0.69, 0.7544], ["Sr", 0.1679, 0.2886, 0.6179], ["Sr", 0.2182, 0.8166, 0.4991], ["Sr", 0.3424, 0.6016, 0.7099], ["O", 0.1697, 0.645, 0.7425], ["O", 0.6201, 0.1313, 0.3865], ["Sr", 0.4819, 0.0044, 0.9295], ["Hf", 0.5717, 0.7486, 0.5191], ["Sr", 0.2186, 0.9901, 0.6695], ["O", 0.3009, 0.7172, 0.822], ["O", 0.6967, 0.3029, 0.9015], ["Sr", 0.408, 0.5035, 0.6057], ["O", 0.5956, 0.9081, 0.4817], ["O", 0.2863, 0.268, 0.4167], ["Sr", 0.2642, 0.5068, 0.4438], ["Sr", 0.9537, 0.6963, 0.9054], ["O", 0.7255, 0.3999, 0.493], ["O", 0.5407, 0.9424, 0.7604], ["Sr", 0.5713, 0.3209, 0.8519], ["O", 0.1218, 0.6239, 0.392], ["Sr", 0.0366, 0.1386, 0.7316], ["O", 0.0114, 0.8066, 0.9611], ["O", 0.799, 0.1572, 0.7405], ["Sr", 0.5331, 0.9978, 0.827], ["O", 0.7441, 0.7554, 0.788], ["O", 0.4233, 0.8437, 0.5263], ["O", 0.9292, 0.1872, 0.8676], ["O", 0.3183, 0.4404, 0.5005], ["O", 0.9905, 0.9622, 0.4184], ["Sr", 0.0631, 0.0316, 0.8383], ["Sr", 0.0078, 0.0783, 0.5261], ["O", 0.4339, 0.2555, 0.9617], ["Sr", 0.9534, 0.794, 0.553], ["O", 0.6036, 0.1067, 0.984], ["Sr", 0.0688, 0.341, 0.8458], ["Sr", 0.672, 0.0403, 0.7081], ["O", 0.7869, 0.9993, 0.9516], ["Sr", 0.2851, 0.2393, 0.5176], ["Sr", 0.2295, 0.2051, 0.9362], ["O", 0.4844, 0.4598, 0.4164], ["O", 0.1355, 0.6353, 0.4786], ["Sr", 0.3086, 0.9339, 0.576], ["Sr", 0.0082, 0.0046, 0.9291], ["Sr", 0.4985, 0.8047, 0.6561], ["Hf", 0.4772, 0.0127, 0.5055], ["O", 0.3462, 0.6616, 0.6489], ["O", 0.3626, 0.3203, 0.644], ["O", 0.0026, 0.2438, 0.9546], ["O", 0.5385, 0.3463, 0.5709], ["O", 0.7776, 0.767, 0.4199], ["Sr", 0.2892, 0.8627, 0.8657], ["O", 0.7493, 0.0008, 0.8301], ["Sr", 0.7095, 0.5209, 0.4415]]}, "definitions": "The barrier for holes is the channel's valence edge less the insulator's, and that for electrons is the insulator's conduction edge less the channel's. By our own rule, the glass's valence edge passes over one filled level for every 20 anions, which in oxides usually puts it 0.2 to 0.7 eV under the highest, and with nitrogen can put it further. Its conduction edge passes over up to as many empty levels that are spread over fewer than ten atoms.", "run_times": ["r²SCAN and HSE06 on the channel's crystal in our DFT code (8 atoms): 44 s on 16 vCPUs (Intel Xeon).", "melt, quench and vibrations of the glass with PET-MAD, 6 runs (101 atoms): 1,676 to 2,300 s each on 4 vCPUs (AMD EPYC).", "r²SCAN relaxation of the glass in our DFT code, 6 runs (101 atoms): 177 to 841 s each on 16 vCPUs (AMD EPYC, Intel Xeon).", "levels of the glass in our DFT code, once with HSE06 and twice with dielectric-dependent PBE0, 6 runs (101 atoms): 343 to 784 s each on 16 vCPUs (AMD EPYC).", "melt and quench of the insulator on the channel with PET-MAD, 10 runs (228 atoms): 1,097 to 1,557 s each on 16 vCPUs (AMD EPYC).", "r²SCAN relaxation of the stack in our DFT code, 10 runs (228 atoms): 439 to 788 s each on 16 vCPUs (AMD EPYC, Intel Xeon)."]}